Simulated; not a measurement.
{"formula": "Y5Pd2Ga4", "space_group": "Pbam", "property": "relaxed structure and formation energy", "method": {"name": "r²SCAN", "program": "dft", "known_error": "On alloys and other crystals with few anions or none in our tests, it missed measured formation enthalpies by 0.05 eV per atom and volumes by 1.5% on average. Its competing phases and elements may have used any of our builds. Put on one zero, their energies agreed within 0.13 meV per atom in nine of ten, but about one magnetic run in fifty ended in another state."}, "notes": ["A learned potential took the relaxation's first steps, and DFT finished it. No distortion of lower symmetry was looked for, except any that an order of spins or orbitals brings, so the crystal may be unstable against one.", "The hull is built from a list of measured and predicted phases of these elements, in the same method. Most of those were relaxed by a learned potential and then loosely by DFT, which in a few left the potential's cell as it was.", "In our tests the cohesive energies of 22 transition metals missed by 0.4 eV per atom on average, and a compound carries its elements' errors in proportion.", "The states at the Fermi level are averaged over about 0.1 eV.", "A label such as Y1 counts that element's sites, in the structure's order.", "The formation energy is relative to hcp Y (ferromagnetic in r²SCAN, unlike the real metal; the moments lower that metal by about 40 meV per Y atom), fcc Pd (ferromagnetic in r²SCAN, unlike the real metal; the moments lower that metal by about 10 meV per Pd atom) and α-Ga.", "Our list of phases has no other structure of this formula, so none was compared."], "structure": {"cell": {"a": 7.828, "b": 17.3, "c": 3.576}, "sites": [["Y", "2a", 0, 0, 0], ["Y", "4g", 0.1123, 0.4185, 0], ["Y", "4g", 0.2066, 0.208, 0], ["Pd", "4h", 0.0004, 0.6968, 0.5], ["Ga", "4h", 0.1105, 0.8447, 0.5], ["Ga", "4h", 0.2069, 0.5648, 0.5]], "relaxed_in": "r²SCAN", "before_relaxation": {"source": "a guess, made by putting other elements into another crystal's structure, and relaxing or resizing it with learned potentials", "space_group": "Pbam", "cell": {"a": 7.855, "b": 17.333, "c": 3.568}, "sites": [["Y", "2a", 0, 0, 0], ["Y", "4g", 0.1105, 0.418, 0], ["Y", "4g", 0.1994, 0.2051, 0], ["Pd", "4h", 0.0021, 0.6975, 0.5], ["Ga", "4h", 0.1222, 0.841, 0.5], ["Ga", "4h", 0.2066, 0.5639, 0.5]]}}, "values": {"formation_energy_eV_per_atom": -0.774, "energy_above_hull_meV_per_atom": 68, "cohesive_energy_eV_per_atom": 4.42, "band_gap_eV": 0.0, "states_at_fermi_level_per_eV_per_atom": 0.56, "unenhanced_sommerfeld_coefficient_mJ_per_K2_per_mol_of_atoms": 1.31, "density_g_per_cm3": 6.42, "volume_Å3_per_atom": 22.01, "magnetic_order": "none", "dimensions_of_bonding": 3, "is_polar": false, "nearest_neighbours_Å": {"Pd–Ga": 2.7, "Y–Pd": 2.82, "Y–Ga": 3.09}, "neighbours": {"Y1": "8 Ga (4 at 3.12 and 4 at 3.34 Å) and 4 Y (2 at 3.35 and 2 at 3.58 Å)", "Y2": "2 Pd at 2.82 Å, 6 Ga (4 at 3.09 and 2 at 3.19 Å) and 4 Y (1 at 3.32, 1 at 3.35 and 2 at 3.58 Å)", "Y3": "4 Pd (2 at 2.91 and 2 at 2.92 Å), 6 Ga (2 at 3.13, 2 at 3.19 and 2 at 3.29 Å) and 2 Y at 3.58 Å", "Pd": "3 Ga (1 at 2.70, 1 at 2.80 and 1 at 3.13 Å) and 6 Y (2 at 2.82, 2 at 2.91 and 2 at 2.92 Å)", "Ga1": "2 Pd at 2.70 and 3.13 Å and 8 Y at 3.09 to 3.34 Å", "Ga2": "1 Pd at 2.80 Å and 8 Y at 3.09 to 3.19 Å"}, "shortest_distances_of_other_pairs_Å": {"Ga–Ga": 3.53, "Pd–Pd": 3.58}, "lowest_mixture_of_other_formulas": [{"formula": "YGa", "space_group": "Cmcm", "share_of_atoms": 0.545, "formation_energy_eV_per_atom": -0.764, "structure_is_from": "the Materials Project"}, {"formula": "YPdGa", "space_group": "Pnma", "share_of_atoms": 0.273, "formation_energy_eV_per_atom": -0.944, "structure_is_from": "the Materials Project"}, {"formula": "YPd", "space_group": "Cmcm", "share_of_atoms": 0.182, "formation_energy_eV_per_atom": -0.921, "structure_is_from": "the Materials Project"}], "energy_above_that_mixture_meV_per_atom": 68}, "notes_on_the_results": {"notes": ["No lower state came from starting with parallel or opposed spins."]}, "run_times": {"relaxation_and_ground_state": ["The learned potential PET-MAD, first guess at the structure, which DFT may not use (22 atoms): 15 s on 4 vCPUs (Intel Xeon).", "r²SCAN single point, 4 runs (22 atoms): from 32 s (60 k-points, light settings) to 56 s (20 k-points, spin-polarised) on 4 vCPUs (Intel Xeon), summing to 2.6 min.", "r²SCAN single point, 8 runs: from 15 s (22 atoms, 60 k-points, spin-polarised, light settings) to 82 s (44 atoms, 30 k-points, spin-polarised, light settings) on 16 vCPUs (Intel Xeon), summing to 5.7 min.", "r²SCAN relaxation (22 atoms, 96 k-points, 6 steps): 30 s on 16 vCPUs (Intel Xeon).", "r²SCAN single point with band energies (22 atoms, 108 k-points, bands at 126 k-points): 49 s on 16 vCPUs (Intel Xeon).", "Together these used 2.1 vCPU-hours."]}}